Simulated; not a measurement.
{"formula": "PbWO4", "space_group": "I4_1/a", "property": "the electronic and static permittivities, Born charges and optical vibrations at Γ", "method": {"name": "the dielectric response, starting from the crystal as relaxed in r²SCAN+D4", "program": "our DFT code", "run_in": "r²SCAN+D4", "as_run": ["Our DFT code calculated the response to a field by perturbation theory in r²SCAN, and the vibrations at Γ from displacements in r²SCAN+D4, for the relaxed crystal."], "by_quantity": ["birefringence: r²SCAN, of the electrons alone, at long wavelengths; in size", "electronic permittivity: r²SCAN", "refractive index: r²SCAN, of the electrons alone, at long wavelengths"], "in_general": "Perturbation theory gives the electronic permittivity and, except in most magnets, the Born charges. Where it can't take the ground state's functional, another stands in. Harmonic vibrations give the ions' part. Against measurements, r²SCAN's electronic permittivity was typically 5% off (HSE06's 2%), at worst 31% high or 66% low, and the top frequency 3%. Across 120 crystals, r²SCAN's static permittivity was typically 4% off below 20, and 21% above. Our DFT code gives the electrons' response and force constants. A repeat uses VASP. Our own scripts take slopes where runs give only forces or Berry phases, impose symmetry and sum rules, find the modes, and apply Gonze and Lee's formulas."}, "notes": ["Our DFT code calculated the response to a field by perturbation theory in r²SCAN, and the vibrations at Γ from displacements in r²SCAN+D4, for the relaxed crystal."], "values": {"electronic_permittivity": "4.57 (in r²SCAN)", "static_permittivity": 23.9, "refractive_index": "2.138 (in r²SCAN)", "birefringence": "0.061 (in r²SCAN)", "lowest_optical_vibration_at_Γ_in_cm⁻¹": 59, "highest_vibration_at_Γ_without_the_longitudinal_shift_in_cm⁻¹": 921, "highest_vibration_at_Γ_with_the_longitudinal_shift_in_cm⁻¹": 921}, "structure": {"origin_choice": 2, "cell": {"a": 5.483, "c": 12.008}, "sites": [["Pb", "4a", 0, 0.25, 0.125], ["W", "4b", 0, 0.25, 0.625], ["O", "16f", 0.1418, 0.019, 0.7075]], "relaxed_in": "r²SCAN+D4", "starting_structure": "a measured one from the Crystallography Open Database"}, "notes_on_the_results": {"notes": ["Electronic permittivity ε∞, with the ions held: 4.66 in the plane of a and b and 4.40 along c, with a mean of 4.57. Well below the gap and above the vibrations, the mean gives a refractive index of 2.138, and the birefringence is 0.061, with the lower index for a field along c.", "Born charges in e, as means over directions: Pb +3.85, W +4.84, O −2.17 (principal values −4.01, −1.59 and −0.92).", "Static permittivity, with the ions free and the cell held: 22.6 in the plane of a and b and 26.3 along c, with a mean of 23.9. Of the 19.3 that the ions add to the mean, 9.58 comes from the vibration at 77 cm⁻¹ (kinetic energy 45% Pb, 32% W and 23% O) and 6.22 from that at 62 cm⁻¹ (54% Pb, 35% W and 10% O). The polar vibrations' mean frequency, weighted by what each adds and taken over inverse squares, is 76 cm⁻¹.", "Optical vibrations at Γ, without the longitudinal shift, run from 59 to 921 cm⁻¹, and number 33. The lowest one's kinetic energy is 81% W and 16% O, and the highest one's 100% O. With the field that a long polar wave brings, the polar vibrations reach 887 cm⁻¹ at most, so the highest frequency is still the 921 of one that isn't polar."]}, "run_times": {"this_calculation": ["Our DFT code, r²SCAN+D4 finite-difference Γ-point phonons with their ground state (12 atoms, 75 k-points): 98 s on 16 vCPUs (Intel Xeon).", "Our DFT code, r²SCAN DFPT permittivity and Born charges with their ground state (12 atoms, 75 k-points, 144-point k-mesh for the field's response in a reduced basis): 3.8 min on 16 vCPUs (Intel Xeon).", "Together these used 87 vCPU-minutes."]}}